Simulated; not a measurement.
{"formula": "WS2", "space_group": "P6_3/mmc", "property": "point defect", "of": {"defect": "In on W's site"}, "method": {"name": "HSE06 supercell at one k-point, with the atoms relaxed from where r²SCAN+rVV10 left them after a search in PBEsol, and corrected for its size, with r²SCAN+rVV10's changes of energy in a larger supercell of 114 atoms", "program": "VASP 6.6.1, with our DFT code for the band gap and the permittivities, and pydefect 0.10.1 for the correction", "known_error": "This sort of defect wasn't checked systematically, but donors' levels deeper than 0.1 eV were 0.3 eV from measured ones on average, and anion vacancies' 0.5 eV; those tests had no larger supercell and no relaxation in the hybrid. This method failed a later check on impurities of many sorts, though it would have passed without the cases in Ge. It missed 11 of 52 measured levels, and we allowed at most a fifth. With each missed one put at a band edge, it was off by 17% of the gap on average, and a guess of mid-gap by 24%. That leaves out 54 more, which it hadn't settled or hadn't been run for. Of the 33 in hosts other than Ge it missed 2, and was off by 9%, against that guess's 24%."}, "notes": ["Charges from +1 to −1 were calculated, in a supercell of 54 atoms whose images lie 9.5 Å apart. There, at one mean-value k-point, away from Γ, VASP relaxed twelve defect structures with PBEsol, and then, with r²SCAN+rVV10, the best at each charge that the defect held. A relaxation stops, often at its first step in the second functional, once it is predicted to gain under 4 meV more in the first or 8 meV in the second, and that gain is counted. One that runs out of steps may have up to 50 meV left. The size correction (after Kumagai and Oba) uses a static permittivity of 5.4 to 13.3 by axis.", "No charge more negative than −1 was calculated, though it may reach one, so a level may be missing. This In has three valence electrons fewer than the W that it replaces, so the defect could take electrons as far as a charge of −3, and may well have further acceptor levels. Only the nearest neighbours are listed, so longer bonds may be left out.", "The remaining notes are on the crystal's structure and ground state.", "The gap in r²SCAN+rVV10 is typically 20 to 30% too narrow, by our tests."], "caution": "Some of these results are doubtful; see the notes after them.", "structure": {"cell": {"a": 3.17, "c": 12.492}, "sites": [["W", "2c", "1/3", "2/3", 0.25], ["S", "4f", "1/3", "2/3", 0.6249]], "relaxed_in": "r²SCAN+rVV10", "starting_structure": "a measured one from the Crystallography Open Database"}, "values": {"host_band_gap_eV": 1.59, "stable_charges": [0, -1], "further_charges_may_be_stable": true, "transition_levels": [{"charges": "0/-1", "above_valence_band_eV": 0.45, "below_conduction_band_eV": 1.14}], "capture_of_a_carrier": {"charge_before": 0, "captures": "electron", "zero_phonon_line_eV": 1.14, "relaxation_energy_eV": 0.07, "mean_phonon_energy_meV": null, "huang_rhys_factor": null, "classical_barrier_to_nonradiative_capture_eV": null, "emission_peak_if_radiative_eV": 1.07, "emission_width_at_300_K_eV": 0.14}}, "ground_state": {"method": "r²SCAN+rVV10", "program": "our DFT code", "energy_above_hull_meV_per_atom": 0, "magnetic_order": "none"}, "notes_on_the_results": {"notes": ["VASP then relaxed the perfect cell and three of the defect's structures in HSE06, on the same lattice but without dispersion forces. The perfect cell's atoms moved by up to 0.02 Å, which gained 0.13 eV, and the defect's structures were given the same moves beforehand. The valence-band top is the perfect cell's highest level, moved by r²SCAN's step from its k-point to the true top. The gap of 1.59 eV is HSE06's by our DFT code on r²SCAN's structure, plus the 0.01 eV by which relaxing widened it at the cell's k-point. These values leave out spin–orbit coupling, which narrows the ground state's gap by 0.05 eV.", "With r²SCAN+rVV10, VASP also relaxed the states that are stable or nearly so in a larger supercell, of 114 atoms whose images lie 13.8 Å apart, and corrected them likewise. That changed their energies by +0.01 eV at +1, −0.09 eV at 0 and −0.11 eV at −1. HSE06 wasn't run in that cell, and its energies at those charges are given the same changes.", "As the Fermi level rises through the gap, the defect's charge goes from 0 to −1. (0/−1) lies 0.45 eV above the valence-band top and 1.14 eV below the conduction-band bottom. No positive state was found to be stable in the gap (though the crossing (+1/0) lies only 0.40 eV inside the valence band).", "Counting from the valence-band top, the study from r²SCAN+rVV10's energies, in HSE06's gap of 1.58 eV on r²SCAN's structure, has (0/−1) at 0.44 eV.", "At a charge of −1, it has 6 S at 2.53 to 2.56 Å, where W had 6 S at 2.40 Å. At a charge of 0, with one unpaired electron and 73% of the atoms' spin on three W, it has 6 S at 2.55 Å, where W had 6 S at 2.40 Å.", "The defect's own relaxation in HSE06 gained 0.02 eV at +1, 0.01 eV at 0 and 0.01 eV at −1.", "At a charge of 0 the defect can capture an electron from the conduction-band bottom, which frees 1.14 eV. The atoms then move, by 1.2 amu^½ Å in mass-weighted distance, and give 0.07 eV to phonons, so the emission peaks at 1.07 eV. They relax too little within the cell for the phonons' energy to be told from noise, but by a classical estimate the band is 0.14 eV wide at half its height at 300 K. As it came, that energy is 29 meV, for a Huang–Rhys factor of 2.3, which is only for information. The two states' parabolas cross 4.2 eV up, which is the classical barrier to capture without light. Any error in HSE06's gap passes into these energies. With so little relaxation the barrier can't be told from noise either. In our one test, HSE06 put the emission of C in GaN 0.6 eV too low.", "In r²SCAN another spin lay about as low at a charge of −1. The hybrid wasn't run with that spin, so such a charge may be more stable than it seems here.", "The functionals r²SCAN+rVV10, HSE06 and DD-RSH-CAM agree that this defect can turn negative (an acceptor level), and that it is stable at a charge of 0 and −1. A level counts here however deep it is, and needn't dope the crystal. Further charges may be stable in each. The one level that can be compared is (0/−1): r²SCAN+rVV10, HSE06 and DD-RSH-CAM put it 28%, 28% and 30% of the way up their gaps, and differ by 2% of the gap. These results aren't independent: each hybrid starts from r²SCAN+rVV10's structures and spins and tries no other charge, and r²SCAN+rVV10 takes HSE06's band edges.", "Across a series of dopants on W's site in this crystal, r²SCAN+rVV10, HSE06 and DD-RSH-CAM agree on the trend of the levels that all three give as values. Among 7 dopants, 22 pairs of those levels have the same charges and lie at least 5% of the gap apart in some functional, and all three put 22 of these pairs in the same order. That leaves out any level that one of them doesn't settle, on which they may agree less. On whether a dopant can turn positive, negative, both or neither anywhere in the gap, they agree for 7 of the 7 whose stable charges all three give."]}, "run_times": {"this_property": ["Our DFT code, r²SCAN single point, 2 runs (6 atoms): 5 s (98 k-points) and 5 s (432 k-points) on 4 vCPUs (AMD EPYC).", "Our DFT code, r²SCAN single point with band energies, 4 runs (6 atoms): from 4 s (98 k-points, bands at 7 k-points) to 5 s (98 k-points, bands at 21 k-points) on 4 vCPUs (AMD EPYC), summing to 18 s.", "Our DFT code, HSE06 single point with band energies (6 atoms, 243 k-points, bands at 4 k-points): 33 s on 16 vCPUs (AMD EPYC).", "Our DFT code, r²SCAN DFPT Γ-point phonons, permittivity and Born charges with their ground state (6 atoms, 243 k-points, further k-points of its own for the field's response): 18 s on 16 vCPUs (AMD EPYC).", "pydefect, finite-size charge corrections, 18 runs: 2 s each on 4 vCPUs (Intel Xeon), summing to 36 s.", "Its runs, timed or not, include those on the perfect crystal, and the semilocal search for the defect's structures."]}}